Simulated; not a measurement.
{"formula": "Ge2SeS", "space_group": "P2_1/m", "property": "point defect", "of": {"defect": "S on Se's site"}, "method": {"name": "r²SCAN+rVV10 supercell at one k-point, searched from several starting structures in PBEsol, corrected for its size, and set against HSE06's band edges", "program": "VASP 6.6.1, with our DFT code for the band edges and the permittivity, and pydefect 0.10.1 for the correction", "known_error": "This sort of defect wasn't checked systematically, but donors' levels deeper than 0.1 eV were 0.4 eV from measured ones on average, and anion vacancies' 0.6 eV; formation energies were 0.5 eV off for Schottky and Frenkel pairs, nearly all in halides, and a like calculation of neutral oxygen vacancies was 0.8 eV off."}, "notes": ["Charges from +2 to −2 were calculated, in a supercell of 48 atoms whose images lie 9.7 Å apart. There, at one mean-value k-point, away from Γ, VASP relaxed 16 defect structures with PBEsol, and then, with r²SCAN+rVV10, the best at each charge that the defect held. A relaxation stops, often at its first step in the second functional, once it is predicted to gain under 4 meV more in the first or 8 meV in the second, and that gain is counted. One that runs out of steps may have up to 50 meV left. The size correction (after Kumagai and Oba) uses a static permittivity of 17 to 22 by axis.", "An electron that might trap itself beside it wasn't sought. Only the nearest neighbours are listed, so longer bonds may be left out.", "The remaining notes are on the crystal's structure and ground state.", "The gap in r²SCAN+rVV10 is typically 20 to 30% too narrow, by our tests."], "caution": "Some of these results are doubtful; see the notes after them.", "structure": {"cell": {"a": 4.499, "b": 3.708, "c": 10.725, "beta": 90.54}, "sites": [["Ge", "2e", 0.1103, 0.25, 0.3669], ["Ge", "2e", 0.3631, 0.25, 0.8847], ["Se", "2e", 0.5082, 0.25, 0.6536], ["S", "2e", 0.9856, 0.25, 0.1462]], "relaxed_in": "r²SCAN+rVV10", "starting_structure": "an ordered model of a disordered alloy, made by putting other elements into a structure from the Materials Project or the Crystallography Open Database and relaxing it with the learned potential PET-OMat"}, "values": {"host_band_gap_eV": 1.54, "stable_charges": [0], "transition_levels": [], "formation_energy_with_fermi_level_at_valence_band_top_eV": {"0": -0.11, "-2": 3.09}, "formation_energy_with_fermi_level_in_mid_gap_eV": -0.11, "growth_for_these_energies": {"favours_the_defect": "most", "chemical_potentials_from_elements_at_0_K_eV": {"S": -0.6, "Se": -0.48}, "in_equilibrium_with": ["the phases into which the crystal would decompose, in its place", "elemental Ge", "solid GeS₂ from the Materials Project"]}}, "ground_state": {"method": "r²SCAN+rVV10", "program": "our DFT code", "energy_above_hull_meV_per_atom": 30, "magnetic_order": "none"}, "repeats": [{"of": "the study of a defect", "report": ["With r²SCAN+rVV10, our DFT code recomputed the charge states that are stable or nearly so, on VASP's structures, with its own PAW files and elemental energies. The conditions of growth, the permittivity and HSE06's shift of the band edges weren't recomputed. Our DFT code's orbitals weren't examined, so VASP's runs decide which states count, and which of them move with a band edge. VASP's values are in brackets. Counting from the valence-band top, it has no level in the gap. The defect's formation energy in mid-gap is −0.06 eV (−0.11 eV).", "VASP finds no donor level, and the states that our DFT code repeated give none. VASP finds no acceptor level, and the states that our DFT code repeated give none."], "run_times": {"this_calculation": ["Our DFT code, r²SCAN+rVV10 single point, 3 runs (48 atoms, 1 k-point): from 15 s to 24 s (charged cell) on 4 vCPUs (AMD EPYC), summing to 63 s.", "pydefect, finite-size charge corrections: 3 s on 4 vCPUs (AMD EPYC).", "Our DFT code, r²SCAN+rVV10 single point with band energies, 2 runs (8 atoms, 120 k-points): 9 s (bands at 4 k-points) and 14 s (bands at 26 k-points) on 4 vCPUs (AMD EPYC).", "Together these used 5.9 vCPU-minutes."]}}], "notes_on_the_results": {"notes": ["Its formation energy is below zero at every Fermi level, so either the crystal takes up this defect in bulk, or a competing phase that would limit it isn't listed.", "Aligned by the mean electrostatic potential, HSE06's valence-band top lies 0.16 eV below r²SCAN+rVV10's, and its conduction-band bottom 0.19 eV above r²SCAN+rVV10's, whose gap is 1.20 eV with the supercell's settings. Unless it is said below, a deep level stays put while those edges move, so its depth changes by that edge's shift.", "The defect is neutral at every Fermi level, with no level in the gap. No negative state was found to be stable in the gap (though the crossing (0/−2) lies only 0.06 eV inside the conduction band).", "At a charge of 0, it has 3 Ge at 2.42 Å, where Se had 3 Ge at 2.54 to 2.57 Å.", "At a charge of −2 it or the atoms near it can rearrange, but the best such structure that was found misses being stable by 0.12 eV where it comes nearest: it has 3 Ge at 2.34 to 2.64 Å, where Se had 3 Ge at 2.54 to 2.57 Å, and lies 0.6 Å off the site, and one Ge atom has moved 0.9 Å towards the defect's site.", "These energies put the crystal 30 meV per atom above its competing phases of other formulas, so it is taken as level with them, which narrows the chemical potentials' range or fixes them.", "With the Fermi level at the valence-band top, the formation energy is 1.91 eV at a charge of +2. By these runs that charge is never stable, and in a larger cell the defect may not keep it."]}, "run_times": {"this_property": ["Our DFT code, r²SCAN single point, 2 runs (8 atoms): 7 s (60 k-points) and 12 s (200 k-points) on 4 vCPUs (AMD EPYC).", "Our DFT code, r²SCAN single point with band energies, 3 runs (8 atoms): from 6 s (60 k-points, bands at 24 k-points) to 16 s (60 k-points, bands at 110 k-points) on 4 vCPUs (AMD EPYC), summing to 33 s.", "Our DFT code, HSE06 single point with band energies (8 atoms, 96 k-points, bands at 4 k-points): 1.8 min on 16 vCPUs (AMD EPYC).", "Our DFT code, r²SCAN DFPT Γ-point phonons, permittivity and Born charges with their ground state (8 atoms, 120 k-points, 360-point k-mesh for the density and further k-points of its own for the field's response): 2.0 min on 16 vCPUs (AMD EPYC).", "pydefect, finite-size charge corrections, 16 runs: 2 to 4 s each on 4 vCPUs, summing to 39 s.", "Its runs, timed or not, include those on the perfect crystal, and any on an element, but not those behind its hull of competing phases."]}}